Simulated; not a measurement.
{"formula": "Co2TeO3", "space_group": "C2/c", "property": "magnetic ground state among collinear orders", "method": {"name": "r²SCAN+U (U = 2.3 eV on Co)", "program": "dft", "known_error": "On oxides and halides with a U in our tests, it told rightly whether a magnet has a net moment or is an antiferromagnet in 158 of 184, missed measured ordered moments by 0.3 μB on average, and gave an order to 10 of 11 that really have none. Its competing phases and elements may have used one too. Put on one zero, their energies agreed within 0.13 meV per atom in nine of ten, but about one magnetic run in fifty ended in another state."}, "notes": ["The moments are spins alone, and a site's is that within a sphere whose radius is about 0.4 of its atom's shortest bond.", "The values with spin–orbit coupling rest on a further run, with no atom moved and the spins started along c. All the others leave it out.", "In our tests on oxides, the gap in r²SCAN with a U missed measured ones by 0.5 eV on average, and was about as often too wide as too narrow."], "caution": "Some of these results are doubtful; see the notes after them.", "structure": {"cell": {"a": 10.802, "b": 5.544, "c": 6.579, "beta": 121.24}, "sites": [["Co", "8f", 0.1817, 0.1299, 0.2776], ["Te", "4e", 0, 0.5805, 0.25], ["O", "4e", 0, 0.2216, 0.25], ["O", "8f", 0.2251, 0.4896, 0.3792]], "relaxed_in": "r²SCAN+U (U = 2.3 eV on Co)", "starting_structure": "a calculated one from the Alexandria database"}, "values": {"magnetic_order": "antiferromagnetic", "kind_of_order_is_decided_in_this_method": true, "net_moment_μB_per_formula_unit": 0.0, "site_moments_μB": {"Co": [2.44, -2.44]}, "with_spin_orbit": {"sizes_of_spin_moments_μB": {"Co": 2.44}}, "without_it_on_the_same_k_points": {"sizes_of_spin_moments_μB": {"Co": 2.44}}, "list_of_orders": [{"order": "the ground state's order (spins opposed in all of the Co–Co pairs at 2.84 Å, none at 3.25 Å and all at 3.76 Å)", "energy_meV_per_magnetic_atom": -40}, {"order": "spins opposed in half of the Co–Co pairs at 2.84 Å, half at 3.25 Å and all at 3.76 Å", "energy_meV_per_magnetic_atom": -38}, {"order": "spins opposed in none of the Co–Co pairs at 2.84 Å, all at 3.25 Å and all at 3.76 Å", "energy_meV_per_magnetic_atom": -36}, {"order": "spins opposed in all of the Co–Co pairs at 2.84 Å, all at 3.25 Å and all at 3.76 Å", "energy_meV_per_magnetic_atom": -28}, {"order": "parallel spins", "energy_meV_per_magnetic_atom": 0}]}, "ground_state": {"method": "r²SCAN+U", "program": "dft", "energy_above_hull_meV_per_atom": 250}, "notes_on_the_results": {"notes": ["By their coarse meshes of k-points, the list's energies can be several meV off.", "Spins are opposed in all of the Co–Co pairs at 2.84 Å and in none at 3.25 Å. The spins form alternating (101) layers, 2.0 Å apart. The pairs that O bridges at over 140° are Co–O–Co at 3.75 Å (150°), all opposed.", "This is the lowest state found from 17 collinear starts. The list's distances and energies, per Co, are from rougher runs with fewer k-points, on the structure relaxed from parallel spins. With the two compared states relaxed and with the full k-points, this state lies 41 meV per Co below parallel spins. The list leaves out further states, from −25 up. In the list, the state at 0 is a metal.", "The electrons with a U may settle in several states, and this is the lowest that a search found in this cell."]}}